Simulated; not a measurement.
{"formula": "Zn2SeS", "space_group": "P3m1", "property": "Bader charges", "method": {"name": "r²SCAN, with Bader's analysis of the density", "program": "our DFT code", "known_error": "In our tests on over 100 crystals, our DFT code's and VASP's mean charges of an element differed by 0.01 e in the median, and by about 0.3 e at most, in perchlorates, where our DFT code's match a calculation with all the electrons."}, "notes": ["Sites are numbered by element in the order of the structure's list, and are given only where an element's atoms differ by 0.05 e or more.", "A Bader charge is not an oxidation state: in a salt it's usually smaller, and in an alloy it also counts how the atoms share the space.", "Our own script averages the atoms' charges, and gives any maximum of the density on a bond between two like atoms of a non-metal or metalloid to those atoms.", "The remaining notes are on the crystal's structure and ground state.", "The gap in r²SCAN is typically 20 to 30% too narrow, by our tests."], "caution": "The crystal's structure or ground state is in some doubt; see the notes after the results.", "structure": {"cell": {"a": 3.903, "c": 6.411}, "sites": [["Zn", "1a", 0, 0, 0], ["Zn", "1b", "1/3", "2/3", 0.4775], ["Se", "1a", 0, 0, 0.6166], ["S", "1b", "1/3", "2/3", 0.1136]], "relaxed_in": "r²SCAN", "starting_structure": "a calculated one from the Open Quantum Materials Database"}, "values": {"mean_charges_e": {"Zn": 0.9, "Se": -0.84, "S": -0.97}, "charges_of_unlike_sites_e": {"Zn1": 0.95, "Zn2": 0.86}, "mean_basin_volumes_Å3": {"Zn": 13.8, "Se": 29.7, "S": 27.2}}, "ground_state": {"method": "r²SCAN", "program": "our DFT code", "energy_above_hull_meV_per_atom": 16, "magnetic_order": "none"}, "notes_on_the_results": {"notes": ["The remaining notes are on the crystal's structure and ground state.", "Another structure of this formula, one from the Materials Project in space group P-4m2, lies 6 meV per atom below the crystal."]}, "run_times": {"this_property": ["Our DFT code, r²SCAN single point with Bader charges (4 atoms, 450 k-points): 8 s on 4 vCPUs (AMD EPYC)."]}}